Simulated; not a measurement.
{"formula": "Cs2AgBiBr6", "space_group": "Fm-3m", "property": "the optical frequencies, with the atoms that move in each", "method": {"name": "lattice dynamics at Γ, starting from the crystal as relaxed in r²SCAN+D3", "program": "our DFT code", "run_in": "r²SCAN+D3", "as_run": ["Our DFT code calculated the vibrations at Γ by perturbation theory in r²SCAN+D3, for the relaxed crystal."], "in_general": "The harmonic frequencies at the zone centre of the primitive cell are calculated in the ground state's own method and magnetic order, for a metal or an insulator. They leave out the longitudinal shift, anharmonicity and the rest of the zone, so they can't show that a crystal is stable. Against 15 or more crystals' measurements, r²SCAN's and HSE06's highest frequency was typically 2 or 3% off, more if soft. Our DFT code gives the force constants, or VASP the forces on displaced atoms, from which our own scripts take them. The scripts impose the crystal's symmetry and the acoustic sum rule, and find the modes."}, "notes": ["Our DFT code calculated the vibrations at Γ by perturbation theory in r²SCAN+D3, for the relaxed crystal."], "caution": "Some of these results are doubtful; see the notes after them.", "values": {"lowest_optical_vibration_at_Γ_in_cm⁻¹": -15, "highest_vibration_at_Γ_without_the_longitudinal_shift_in_cm⁻¹": 180}, "structure": {"cell": {"a": 11.268}, "sites": [["Cs", "8c", 0.25, 0.25, 0.25], ["Ag", "4a", 0, 0, 0], ["Bi", "4b", 0.5, 0.5, 0.5], ["Br", "24e", 0.2476, 0, 0]], "relaxed_in": "r²SCAN+D3", "starting_structure": "a calculated one from the Materials Project"}, "notes_on_the_results": {"notes": ["Optical vibrations at Γ in cm⁻¹, each with the element that has the largest share of its kinetic energy: 15i (×3, 100% Br), 37 (×3, 99% Cs), 37 (×3, 71% Cs), 45 (×3, 100% Br), 55 (×3, 66% Br), 71 (×3, 99% Br), 101 (×3, 57% Ag), 138 (×2, 100% Br), 146 (×3, 72% Br), 180 (100% Br). In a polar crystal these are the transverse frequencies.", "The lowest frequency is too near zero to tell whether the crystal would distort, since for such a vibration a real one under 20 cm⁻¹ can't be told from an imaginary one.", "With an imaginary vibration, no element's frequency in step with its copies is given, nor the root mean square of all."], "on_the_method": {"caveats": ["The lowest frequency is too near zero to tell whether the crystal would distort, since for such a vibration a real one under 20 cm⁻¹ can't be told from an imaginary one."]}}, "run_times": {"this_calculation": ["Our DFT code, r²SCAN+D3 DFPT Γ-point phonons with their ground state (10 atoms, 4×4×4 k-mesh): 52 s on 16 vCPUs (AMD EPYC)."]}}